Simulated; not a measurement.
{"formula": "ThMg2", "space_group": "P6_3/mmc", "property": "orbital make-up of the electronic states", "method": {"name": "r²SCAN, with Löwdin's projections of the states", "program": "our DFT code", "known_error": "In our tests on 61 crystals, our DFT code and VASP agreed within 0.05 eV on a centre and 1 point on a share nine times in ten, but another choice of orbitals often changes a share by 10 to 60% of itself, and typically moves a centre by 0.1 eV, or by 0.3 for an early metal's d and 0.7 for a metal's p."}, "notes": ["Our DFT code projects the states on free atoms' orbitals, made orthogonal by Löwdin's method, and our own script averages over energy, so counts and shares are approximate.", "A shell's centre is the mean energy of the middle 80% of its filled states, over all its element's atoms, and its marks are the means around their 10% and 90% points. Its count includes its share of the bonds, so a formally empty shell has one too.", "Energies are from the Fermi level, and states are counted down to −12 eV, or −17 for Th 6d. A shell may have gaps between its marks, so its centre is a mean and needn't be a level. Weight in a distant band can pull a mark far out, and the centre too.", "Densities of states are of both spins, and are converged to about 5%, except beside narrow peaks and in dips. Those at the Fermi level are averaged over about 0.1 eV, so beside a steep edge they take in its tail.", "The rest of the states lies in shells that aren't named, such as most elements' outer s, or in no orbital, as between the atoms. Most metals' empty p shells aren't projected on, so their neighbours' counts and shares take in part of that weight.", "The d shell of Th is wide enough to take in part of the neighbours' states, so its weight in the filled states and at the Fermi level can be too high.", "The f shell of Th is empty in the free atom, so its count is mixed in from other states, and its weight in the filled states and at the Fermi level depends much on the projection.", "These states are calculated without spin–orbit coupling, which would split Th 5f and Th 6d."], "structure": {"cell": {"a": 6.094, "c": 19.459}, "sites": [["Th", "4e", 0, 0, 0.0899], ["Th", "4f", "1/3", "2/3", 0.1584], ["Mg", "4f", "1/3", "2/3", 0.6263], ["Mg", "6g", 0.5, 0, 0], ["Mg", "6h", 0.8389, 0.6778, 0.25]], "relaxed_in": "r²SCAN", "starting_structure": "a calculated one from the Materials Project"}, "values": {"filled_shells": {"Th 6d": {"electrons_per_atom": 3.8, "centre_eV": -1.35, "lower_mark_eV": -3.3, "upper_mark_eV": -0.3}, "Th 5f": {"electrons_per_atom": 0.3, "centre_eV": -0.76, "lower_mark_eV": -2.1, "upper_mark_eV": -0.1}}, "states_at_the_fermi_level_per_eV_per_atom": 0.79, "mean_states_per_eV_per_atom_in_ranges_from_the_fermi_level": {"−1.5 to 0 eV": 0.83, "−0.3 to 0 eV": 0.73, "0 to 0.3 eV": 1.02, "0 to 1.5 eV": 1.2}, "shares_at_the_fermi_level_percent": {"Th 6d": 60, "Th 5f": 11, "the rest": 29}, "states_at_the_fermi_level_per_eV_per_atom_of_its_element": {"Th 6d": 1.41, "Th 5f": 0.26}}, "ground_state": {"method": "r²SCAN", "program": "our DFT code", "energy_above_hull_meV_per_atom": 3, "magnetic_order": "none"}, "notes_on_the_results": {"notes": ["Within 1.5 eV of the Fermi level the density of states, per eV and atom and averaged over about 0.1 eV, is highest (2.23) at the upper end of that range. Within 1.5 eV of the Fermi level it is lowest (0.68) at −1.15 eV."]}, "run_times": {"this_property": ["Our DFT code, r²SCAN single point with density of states (24 atoms, 147 k-points, 676-point k-mesh for the density of states): 52 s on 16 vCPUs (AMD EPYC)."]}}